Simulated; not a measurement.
{"material": "amorphous SiO₂/largely crystalline HfO₂ with an oxide layer of Nd, at 3.6×10¹⁴ cations/cm²", "family": "thinner and thicker dipole layers between amorphous silica and largely crystalline hafnia", "design": {"dopant": "Nd", "codopant": null, "share": 50, "cations": 4}, "added_cations_1e14_per_cm2": {"Nd": 3.63}, "method": "Learned potentials made this structure. NEP89 quenched the two films, and PET-MAD relaxed them, and then, with every mass set to 25 u, melted the middle of the stack at 5000 K, held it at 3200 K for 4.5 ps, cooled it to 1400 K in 9 ps and then to 100 K, and relaxed it. r²SCAN in our DFT code at 500 eV (PAW, Γ point, dipole correction) then relaxed it for up to 12 steps, towards 0.12 eV/Å. Atoms tagged 0 stayed where the potentials put them, and those tagged 2 moved as one body. The undoped stacks' and crystalline oxides' values were calculated beforehand in our DFT code, with the same PAW files. A threshold shift is the vacuum step of a blank, which is the same stack with a layer of HfO₂, less this stack's. The learned potential is poor for open 4f shells, so it melted La in place of Nd, and only the DFT relaxation tells the two apart. There Nd is trivalent, with its 4f electrons held in the core, so their levels are left out of the gap. The blank's layer has as many cations as this one. What HSE06 adds to the blank is taken from a blank with eight. No cell was tested for whether bonds still join the silica to the hafnia.", "check_against_measurements": "At this dose the method failed its check. With La, Al and Y, mean shifts from the blank were 0.165 V off, where predicting no shift gives 0.166, though the three came out in the measured order. From the stack with no layer, which wasn't the check's zero, they were 0.05 V off. The measured values were interpolated or scaled from other doses, and the other elements and quantities are unchecked at this one. No measured shift was compared for Nd.", "limits": "There is no silicon channel, gate metal or fixed charge, and the layer was put at the interface by hand. The potentials have no explicit long-range electrostatics. PET-MAD's energies favour large dipoles more than r²SCAN's do, so it probably exaggerates differences between layers. The slab's free faces can set its gap. The melt's height is fixed by an assumed volume for each oxide, which the added thickness mostly repeats.", "note": "This is one small glass. Its step scatters from glass to glass by 0.6 to 1.2 V, depending on the layer, so only the mean of many is a prediction. A state's shares are as our DFT code divides it among the atoms, and another division would give other shares.", "caution": "Some of these results are doubtful; see the notes after them.", "zero_of_the_shifts": "The blank only adds HfO₂ to HfO₂, which should shift nothing, yet its vacuum step lies 0.21 ± 0.05 V from that of the stack with no layer, for an unknown cause. So the zero of these shifts is unsure by about that much, and those from the blank were mostly more negative than the measured ones.", "threshold_shift_of_all_cells_V": {"mean": -0.3, "standard_error": 0.073, "cells": 127, "mean_from_the_stack_with_no_layer": -0.086}, "r2SCAN": {"vacuum_step_hafnia_less_silica_eV": -1.398, "slab_gap_eV": 4.233, "highest_filled_state_shares": {"O": 0.96, "Si": 0.0, "Hf": 0.04, "Nd": 0.0}, "lowest_empty_state_shares": {"O": 0.38, "Si": 0.0, "Hf": 0.37, "Nd": 0.24}, "threshold_shift_V": 0.055, "largest_force_left_eV_per_angstrom": 1.233, "dopants": {"Nd": {"effective_coordination_number": 5.71, "oxygen_bond_angstrom": 2.401, "share_of_its_oxygens_on_Si": 0.43, "share_of_its_oxygens_on_Hf": 0.71}}, "Si_O_Si_bridges": 43, "oxygens_on_one_Si": 10, "O_O_bonds": 0}, "structure_from_the_learned_potentials": {"cell_angstrom": [10.5, 10.5, 28.0], "elements": "O O O O O Si Si O Si Si Si O Si Si O O O Si O Si Si O O Si Si Si O O O O O Si O O O O O O O O Si O O O Si O O O O O O O O Si O O O Si Si O Si Si Si O Si O Si O O O O O Hf O O O Hf O Hf O O O O O O O Hf O O O Hf Hf O O O O Hf O O O O O O Hf Hf O Hf O Hf O O Hf O O Hf Hf O O Hf O Hf O Hf O Hf O Hf O O Hf O Hf O O Hf O O O O O O O Hf Hf O O Nd O O O Nd Nd O Nd", "tags": "1010110000001111001011010011000100110011101000010101110010110100101101102112222212121122122122212121111111122221112221122112111222121212212112111111111111", "positions_angstrom": [[9.755, 7.88, 10.946], [6.463, 9.793, 5.299], [7.305, 3.681, 11.568], [7.145, 3.904, 5.68], [9.227, 4.666, 14.336], [9.328, 0.878, 9.043], [5.062, 9.721, 6.137], [4.737, 3.018, 6.223], [2.286, 0.317, 6.217], [1.471, 7.931, 7.486], [6.609, 5.971, 8.572], [3.157, 4.156, 7.953], [1.968, 5.362, 12.091], [7.829, 5.164, 11.136], [1.208, 8.178, 9.077], [2.229, 6.874, 12.708], [5.326, 6.929, 8.198], [5.747, 4.28, 6.415], [1.456, 9.153, 11.504], [3.699, 2.698, 7.413], [0.36, 8.834, 10.301], [5.125, 4.266, 14.043], [3.79, 0.089, 5.581], [10.262, 3.772, 13.506], [8.681, 3.822, 6.248], [6.807, 9.943, 8.566], [10.065, 10.205, 9.876], [6.36, 9.889, 12.734], [4.597, 8.189, 6.027], [6.177, 4.528, 7.966], [0.676, 4.201, 8.592], [4.141, 2.126, 10.245], [8.748, 3.639, 7.868], [8.982, 10.395, 5.36], [7.892, 6.077, 12.439], [6.751, 5.883, 10.152], [1.889, 9.407, 6.928], [8.011, 6.479, 7.852], [9.693, 2.281, 9.786], [7.708, 0.795, 8.811], [2.154, 4.08, 9.288], [4.516, 2.015, 8.632], [0.513, 4.815, 12.483], [9.978, 0.842, 7.576], [9.97, 1.032, 5.96], [5.452, 10.163, 7.676], [8.366, 7.775, 5.537], [2.558, 2.65, 10.047], [2.732, 6.909, 7.234], [1.712, 0.748, 15.92], [0.962, 0.732, 5.353], [2.68, 9.321, 13.902], [4.834, 0.753, 10.848], [1.654, 8.446, 12.958], [9.45, 2.54, 5.601], [2.49, 1.681, 7.09], [2.909, 4.415, 13.044], [7.912, 9.303, 5.878], [6.265, 0.064, 11.265], [6.536, 9.424, 10.089], [9.066, 6.73, 6.592], [4.195, 3.367, 13.072], [4.341, 6.862, 6.888], [4.889, 5.607, 5.983], [7.995, 2.355, 12.175], [9.337, 5.275, 5.91], [9.696, 3.776, 9.153], [4.579, 3.133, 11.492], [0.046, 7.358, 6.922], [2.28, 5.208, 10.491], [9.16, 4.86, 10.222], [7.828, 9.237, 7.512], [9.569, 9.371, 21.161], [4.118, 0.714, 17.045], [0.654, 2.941, 14.572], [0.182, 0.621, 20.881], [6.901, 7.621, 22.252], [5.749, 2.371, 22.691], [4.31, 2.369, 21.172], [2.941, 9.363, 22.634], [7.3, 2.048, 13.61], [0.497, 5.872, 22.697], [6.408, 7.373, 17.728], [5.75, 5.874, 22.691], [6.67, 4.224, 17.291], [9.449, 2.403, 19.114], [6.902, 4.122, 22.257], [2.94, 5.866, 22.645], [4.16, 9.287, 18.974], [0.183, 4.119, 20.884], [9.566, 2.371, 21.164], [2.634, 7.523, 18.451], [2.904, 0.62, 20.686], [5.43, 4.119, 20.875], [2.941, 2.362, 22.65], [1.448, 7.081, 16.577], [9.568, 5.871, 21.16], [4.025, 3.966, 16.932], [0.498, 2.368, 22.701], [6.956, 2.131, 18.701], [3.87, 1.92, 13.818], [5.224, 9.753, 15.325], [9.327, 7.431, 16.917], [5.407, 2.532, 17.466], [0.057, 5.796, 17.348], [8.419, 9.688, 14.782], [6.854, 0.28, 14.592], [5.431, 7.617, 20.866], [4.312, 5.867, 21.171], [2.907, 7.607, 20.685], [8.188, 2.375, 22.629], [8.137, 7.79, 18.48], [7.115, 9.813, 17.8], [1.682, 9.396, 18.184], [1.65, 7.616, 22.27], [1.648, 4.116, 22.277], [8.157, 4.121, 20.672], [4.069, 2.425, 19.078], [5.312, 8.971, 17.297], [8.157, 0.625, 20.672], [6.898, 0.622, 22.254], [9.496, 3.981, 17.017], [2.727, 0.565, 18.524], [8.188, 9.372, 22.622], [2.759, 4.161, 18.556], [3.865, 5.846, 19.019], [0.496, 2.46, 16.517], [2.905, 4.109, 20.693], [0.498, 9.369, 22.698], [4.314, 9.368, 21.163], [9.544, 2.659, 12.518], [1.65, 0.617, 22.272], [1.644, 2.26, 18.235], [0.185, 7.622, 20.876], [8.161, 3.897, 18.579], [5.75, 9.371, 22.684], [8.189, 5.875, 22.624], [1.326, 5.874, 18.882], [8.159, 7.619, 20.669], [9.353, 9.396, 19.043], [9.025, 5.844, 18.937], [5.428, 0.621, 20.87], [3.428, 0.358, 14.974], [8.436, 0.672, 18.517], [7.575, 1.066, 11.291], [6.416, 1.789, 15.92], [7.219, 4.068, 15.012], [1.545, 4.419, 16.744], [0.269, 8.36, 13.801], [3.883, 7.586, 16.823], [0.109, 9.275, 16.077], [3.24, 5.658, 15.509], [9.624, 0.976, 16.874], [8.584, 8.157, 12.786]]}, "structure_after_r2SCAN": {"cell_angstrom": [10.5, 10.5, 28.0], "elements": "O O O O O Si Si O Si Si Si O Si Si O O O Si O Si Si O O Si Si Si O O O O O Si O O O O O O O O Si O O O Si O O O O O O O O Si O O O Si Si O Si Si Si O Si O Si O O O O O Hf O O O Hf O Hf O O O O O O O Hf O O O Hf Hf O O O O Hf O O O O O O Hf Hf O Hf O Hf O O Hf O O Hf Hf O O Hf O Hf O Hf O Hf O Hf O O Hf O Hf O O Hf O O O O O O O Hf Hf O O Nd O O O Nd Nd O Nd", "tags": "1010110000001111001011010011000100110011101000010101110010110100101101102112222212121122122122212121111111122221112221122112111222121212212112111111111111", "positions_angstrom": [[9.413, 7.875, 10.699], [6.463, 9.793, 5.299], [7.437, 3.537, 11.707], [7.145, 3.904, 5.68], [9.42, 3.402, 14.195], [9.373, 0.85, 9.048], [5.062, 9.721, 6.137], [4.737, 3.018, 6.223], [2.286, 0.317, 6.217], [1.471, 7.931, 7.486], [6.609, 5.971, 8.572], [3.157, 4.156, 7.953], [1.698, 5.027, 12.019], [7.844, 5.029, 11.177], [1.133, 8.113, 9.057], [1.591, 6.494, 12.82], [5.326, 6.929, 8.198], [5.747, 4.28, 6.415], [1.226, 8.819, 11.459], [3.699, 2.698, 7.413], [0.164, 8.71, 10.214], [5.087, 4.17, 13.785], [3.79, 0.089, 5.581], [10.348, 2.762, 13.06], [8.681, 3.822, 6.248], [6.807, 9.943, 8.566], [10.115, 10.192, 9.864], [6.015, 9.684, 12.592], [4.597, 8.189, 6.027], [6.177, 4.528, 7.966], [0.676, 4.201, 8.592], [3.991, 2.009, 10.182], [8.748, 3.639, 7.868], [8.982, 10.395, 5.36], [7.932, 5.907, 12.507], [6.769, 5.775, 10.174], [1.889, 9.407, 6.928], [8.011, 6.479, 7.852], [9.752, 2.261, 9.74], [7.759, 0.734, 8.883], [2.136, 4.039, 9.255], [4.516, 2.015, 8.632], [0.453, 3.944, 12.11], [9.978, 0.842, 7.576], [9.97, 1.032, 5.96], [5.452, 10.163, 7.676], [8.366, 7.775, 5.537], [2.443, 2.573, 9.963], [2.732, 6.909, 7.234], [1.137, 0.513, 15.901], [0.962, 0.732, 5.353], [1.986, 9.09, 13.914], [4.38, 0.53, 10.756], [1.114, 8.146, 12.911], [9.45, 2.54, 5.601], [2.49, 1.681, 7.09], [2.788, 4.313, 12.999], [7.912, 9.303, 5.878], [5.829, -0.11, 11.17], [6.337, 9.333, 10.007], [9.066, 6.73, 6.592], [4.089, 3.266, 12.935], [4.341, 6.862, 6.888], [4.889, 5.607, 5.983], [7.764, 1.993, 12.06], [9.337, 5.275, 5.91], [9.709, 3.747, 9.136], [4.512, 3.032, 11.362], [0.046, 7.358, 6.922], [2.222, 5.142, 10.482], [9.155, 4.798, 10.226], [7.828, 9.237, 7.512], [8.824, 9.28, 20.688], [3.525, 0.689, 16.592], [0.912, 1.996, 14.019], [-0.564, 0.53, 20.408], [6.155, 7.529, 21.779], [5.004, 2.28, 22.218], [3.564, 2.278, 20.698], [2.196, 9.271, 22.16], [7.143, 1.686, 13.504], [-0.248, 5.78, 22.224], [5.774, 7.624, 17.524], [5.004, 5.783, 22.218], [6.088, 4.213, 16.801], [8.735, 2.3, 18.63], [6.156, 4.03, 21.784], [2.194, 5.774, 22.172], [3.453, 9.284, 18.511], [-0.563, 4.028, 20.411], [8.821, 2.28, 20.691], [2.006, 7.467, 18.02], [2.159, 0.528, 20.213], [4.684, 4.028, 20.402], [2.195, 2.27, 22.177], [0.892, 6.999, 16.189], [8.822, 5.78, 20.687], [3.368, 3.923, 16.474], [-0.248, 2.277, 22.228], [6.236, 2.126, 18.325], [3.665, 1.83, 13.583], [4.497, 9.725, 14.842], [8.74, 7.272, 16.444], [4.785, 2.551, 16.974], [-0.513, 5.692, 16.907], [7.978, 9.415, 14.476], [6.401, 0.064, 14.585], [4.686, 7.526, 20.393], [3.567, 5.776, 20.698], [2.162, 7.516, 20.212], [7.443, 2.284, 22.156], [7.594, 7.594, 18.05], [6.435, 10.148, 16.663], [0.946, 9.245, 17.897], [0.904, 7.525, 21.797], [0.902, 4.025, 21.804], [7.412, 4.03, 20.199], [3.362, 2.358, 18.584], [4.608, 9.08, 16.851], [7.412, 0.534, 20.199], [6.153, 0.53, 21.781], [8.836, 3.95, 16.607], [1.973, 0.506, 17.976], [7.443, 9.28, 22.149], [2.08, 4.041, 18.092], [3.202, 5.759, 18.547], [-0.107, 2.382, 15.929], [2.159, 4.018, 20.22], [-0.247, 9.278, 22.225], [3.569, 9.276, 20.69], [9.362, 1.749, 12.238], [0.904, 0.526, 21.799], [0.909, 2.274, 17.75], [-0.56, 7.53, 20.403], [7.493, 3.834, 18.145], [5.004, 9.28, 22.211], [7.444, 5.784, 22.151], [0.682, 5.74, 18.451], [7.414, 7.528, 20.196], [8.474, 9.343, 18.51], [8.408, 5.735, 18.518], [4.682, 0.53, 20.396], [2.748, 0.352, 14.613], [7.682, 0.657, 17.958], [6.927, 1.071, 11.103], [5.932, 1.83, 15.55], [7.116, 3.758, 14.688], [0.903, 4.344, 16.163], [-0.346, 8.145, 13.564], [3.317, 7.577, 16.402], [-0.472, 9.153, 15.724], [2.682, 5.688, 15.171], [8.984, 0.97, 16.364], [8.081, 8.131, 12.488]]}, "notes_on_the_results": {"known_limit": "Where our DFT code holds a lanthanide's 4f shell in the core, it uses pslibrary's PAW files with an added f projector. That projector was set by agreement with VASP, so a repeat in VASP isn't wholly independent. "}, "run_times": ["melt and quench of 2 cells with the learned potential PET-MAD, 64 runs (154 atoms): 2,499 to 5,071 s each on 4 vCPUs (AMD EPYC, Intel Xeon).", "r²SCAN relaxation in our DFT code, 127 runs (154 atoms): 107 to 627 s each on 16 vCPUs (AMD EPYC, Intel Xeon).", "HSE06 single point in our DFT code, 4 runs (154 atoms): 523 to 857 s each on 16 vCPUs (AMD EPYC, Intel Xeon)."]}